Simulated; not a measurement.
{"series": "Ions by the loss of OMe from Al(OMe)X, in the gas", "what_changes": "the ligand X", "about": "These values are gathered from the members' own records, and the series may have further members that aren't given here. A pair of members is compared in the methods that have both. The methods disagree on it if two put it in opposite orders, each by more than any stated margin, and it's otherwise too close to tell if one is within that margin. Signs are counted likewise. A percentage is null where the mean size is within the margin. Agreement between methods doesn't show that they're right.", "quantities": [{"quantity": "the threshold at 0 K of dissociative attachment, with the electron on what is lost, in eV", "methods_and_checks": ["A threshold is the least energy that an electron has to bring for the parts at rest, with no barrier or resonance calculated, and a negative one means that the step gives out energy. Single points in PySCF, in a triple-zeta basis with diffuse functions (quadruple zeta for CCSD(T)), on ωB97X-D3(BJ) structures, with a shared spin–orbit shift and, unless the value is vertical, zero-point energy. A member may never have been made. Each ion has the lowest form that any start reached. Other isomers weren't searched for, and may lie lower. Thresholds of attachment aren't checked against measurements."], "members": [{"member": "e⁻ + AlH(OMe) → AlH + OCH3⁻ (X = H)", "ωB97M-V": 1.77, "PBE0-D3(BJ)": 2.0, "r²SCAN-D4": 2.17, "B2GP-PLYP-D3(BJ)": 2.0, "CCSD(T)": 1.9}, {"member": "e⁻ + AlMe(OMe) → AlMe + OCH3⁻ (X = Me)", "ωB97M-V": 1.73, "PBE0-D3(BJ)": 1.94, "r²SCAN-D4": 2.09, "B2GP-PLYP-D3(BJ)": 1.93, "CCSD(T)": 1.84}, {"member": "e⁻ + AlCl(OMe) → AlCl + OCH3⁻ (X = Cl)", "ωB97M-V": 1.11, "PBE0-D3(BJ)": 1.37, "r²SCAN-D4": 1.54, "B2GP-PLYP-D3(BJ)": 1.37, "CCSD(T)": 1.3}, {"member": "e⁻ + Al(OMe)2 → Al(OMe) + OCH3⁻ (X = OMe, methoxo)", "ωB97M-V": 1.01, "PBE0-D3(BJ)": 1.26, "r²SCAN-D4": 1.4, "B2GP-PLYP-D3(BJ)": 1.27, "CCSD(T)": 1.19}], "agreement": {"margin": 0.05, "all methods": {"on_each_member's_sign": {"agree": 4, "disagree": 0}, "on_each_pair's_order": {"agree": 5, "disagree": 0, "too_close_to_tell": 1}}, "PBE0-D3(BJ) against ωB97M-V": {"on_each_member's_sign": {"agree": 4, "disagree": 0}, "on_each_pair's_order": {"agree": 5, "disagree": 0, "too_close_to_tell": 1}, "mean_difference": 0.237, "mean_absolute_difference_as_percent_of_the_mean_size": 16.9, "mean_absolute_difference_in_changes_between_members_as_percent_of_their_mean_size": 5.9}, "r²SCAN-D4 against ωB97M-V": {"on_each_member's_sign": {"agree": 4, "disagree": 0}, "on_each_pair's_order": {"agree": 5, "disagree": 0, "too_close_to_tell": 1}, "mean_difference": 0.395, "mean_absolute_difference_as_percent_of_the_mean_size": 28.1, "mean_absolute_difference_in_changes_between_members_as_percent_of_their_mean_size": 7.6}, "B2GP-PLYP-D3(BJ) against ωB97M-V": {"on_each_member's_sign": {"agree": 4, "disagree": 0}, "on_each_pair's_order": {"agree": 5, "disagree": 0, "too_close_to_tell": 1}, "mean_difference": 0.237, "mean_absolute_difference_as_percent_of_the_mean_size": 16.9, "mean_absolute_difference_in_changes_between_members_as_percent_of_their_mean_size": 7.2}, "CCSD(T) against ωB97M-V": {"on_each_member's_sign": {"agree": 4, "disagree": 0}, "on_each_pair's_order": {"agree": 5, "disagree": 0, "too_close_to_tell": 1}, "mean_difference": 0.152, "mean_absolute_difference_as_percent_of_the_mean_size": 10.9, "mean_absolute_difference_in_changes_between_members_as_percent_of_their_mean_size": 10.0}}}, {"quantity": "the threshold at 0 K of dissociative ionisation, in eV", "methods_and_checks": ["A threshold is the least energy that an electron has to bring for the parts at rest, with no barrier or resonance calculated, and a negative one means that the step gives out energy. Single points in PySCF, in a triple-zeta basis with diffuse functions (quadruple zeta for CCSD(T)), on ωB97X-D3(BJ) structures, with a shared spin–orbit shift and, unless the value is vertical, zero-point energy. A member may never have been made. Each ion has the lowest form that any start reached. Other isomers weren't searched for, and may lie lower. The check that follows covers only the members that are marked as within it. On 16 measured thresholds of dissociative ionisation (of halomethanes, three hydrides and three carbonyls), ωB97M-V is off by a mean of 0.25 eV (2.1%), which passes the limit of 3% that was set beforehand, as do its trends."], "members": [{"member": "e⁻ + AlH(OMe) → AlH⁺ + OCH3 + 2 e⁻ (X = H)", "ωB97M-V": 11.44, "PBE0-D3(BJ)": 11.51, "r²SCAN-D4": 11.57, "B2GP-PLYP-D3(BJ)": 11.61, "CCSD(T)": 11.73}, {"member": "e⁻ + AlMe(OMe) → AlMe⁺ + OCH3 + 2 e⁻ (X = Me)", "ωB97M-V": 10.92, "PBE0-D3(BJ)": 10.96, "r²SCAN-D4": 11.04, "B2GP-PLYP-D3(BJ)": 11.11, "CCSD(T)": 11.23}, {"member": "e⁻ + AlCl(OMe) → AlCl⁺ + OCH3 + 2 e⁻ (X = Cl)", "ωB97M-V": 11.86, "PBE0-D3(BJ)": 11.88, "r²SCAN-D4": 11.9, "B2GP-PLYP-D3(BJ)": 12.01, "CCSD(T)": 12.09}, {"member": "e⁻ + Al(OMe)2 → Al(OMe)⁺ + OCH3 + 2 e⁻ (X = OMe, methoxo)", "ωB97M-V": 11.31, "PBE0-D3(BJ)": 11.31, "r²SCAN-D4": 11.29, "B2GP-PLYP-D3(BJ)": 11.39, "CCSD(T)": 11.48}], "agreement": {"margin": 0.05, "all methods": {"on_each_member's_sign": {"agree": 4, "disagree": 0}, "on_each_pair's_order": {"agree": 6, "disagree": 0}}, "PBE0-D3(BJ) against ωB97M-V": {"on_each_member's_sign": {"agree": 4, "disagree": 0}, "on_each_pair's_order": {"agree": 6, "disagree": 0}, "mean_difference": 0.0325, "mean_absolute_difference_as_percent_of_the_mean_size": 0.3, "mean_absolute_difference_in_changes_between_members_as_percent_of_their_mean_size": 7.8}, "r²SCAN-D4 against ωB97M-V": {"on_each_member's_sign": {"agree": 4, "disagree": 0}, "on_each_pair's_order": {"agree": 6, "disagree": 0}, "mean_difference": 0.0675, "mean_absolute_difference_as_percent_of_the_mean_size": 0.7, "mean_absolute_difference_in_changes_between_members_as_percent_of_their_mean_size": 18.0}, "B2GP-PLYP-D3(BJ) against ωB97M-V": {"on_each_member's_sign": {"agree": 4, "disagree": 0}, "on_each_pair's_order": {"agree": 6, "disagree": 0}, "mean_difference": 0.147, "mean_absolute_difference_as_percent_of_the_mean_size": 1.3, "mean_absolute_difference_in_changes_between_members_as_percent_of_their_mean_size": 11.9}, "CCSD(T) against ωB97M-V": {"on_each_member's_sign": {"agree": 4, "disagree": 0}, "on_each_pair's_order": {"agree": 6, "disagree": 0}, "mean_difference": 0.25, "mean_absolute_difference_as_percent_of_the_mean_size": 2.2, "mean_absolute_difference_in_changes_between_members_as_percent_of_their_mean_size": 16.3}}}, {"quantity": "the threshold at 0 K of dissociative attachment, with the electron on what remains, in eV", "methods_and_checks": ["A threshold is the least energy that an electron has to bring for the parts at rest, with no barrier or resonance calculated, and a negative one means that the step gives out energy. Single points in PySCF, in a triple-zeta basis with diffuse functions (quadruple zeta for CCSD(T)), on ωB97X-D3(BJ) structures, with a shared spin–orbit shift and, unless the value is vertical, zero-point energy. A member may never have been made. Each ion has the lowest form that any start reached. Other isomers weren't searched for, and may lie lower. Thresholds of attachment aren't checked against measurements."], "members": [{"member": "e⁻ + AlH(OMe) → AlH⁻ + OCH3 (X = H)", "ωB97M-V": 3.18, "PBE0-D3(BJ)": 3.05, "r²SCAN-D4": 3.14, "B2GP-PLYP-D3(BJ)": 3.38, "CCSD(T)": 3.24}, {"member": "e⁻ + AlCl(OMe) → AlCl⁻ + OCH3 (X = Cl)", "ωB97M-V": 2.57, "PBE0-D3(BJ)": 2.48, "r²SCAN-D4": 2.6, "B2GP-PLYP-D3(BJ)": 2.78, "CCSD(T)": 2.7}], "agreement": {"margin": 0.05, "all methods": {"on_each_member's_sign": {"agree": 2, "disagree": 0}, "on_each_pair's_order": {"agree": 1, "disagree": 0}}, "PBE0-D3(BJ) against ωB97M-V": {"on_each_member's_sign": {"agree": 2, "disagree": 0}, "on_each_pair's_order": {"agree": 1, "disagree": 0}, "mean_difference": -0.11, "mean_absolute_difference_as_percent_of_the_mean_size": 3.8, "mean_absolute_difference_in_changes_between_members_as_percent_of_their_mean_size": 6.6}, "r²SCAN-D4 against ωB97M-V": {"on_each_member's_sign": {"agree": 2, "disagree": 0}, "on_each_pair's_order": {"agree": 1, "disagree": 0}, "mean_difference": -0.005, "mean_absolute_difference_as_percent_of_the_mean_size": 1.2, "mean_absolute_difference_in_changes_between_members_as_percent_of_their_mean_size": 11.5}, "B2GP-PLYP-D3(BJ) against ωB97M-V": {"on_each_member's_sign": {"agree": 2, "disagree": 0}, "on_each_pair's_order": {"agree": 1, "disagree": 0}, "mean_difference": 0.205, "mean_absolute_difference_as_percent_of_the_mean_size": 7.1, "mean_absolute_difference_in_changes_between_members_as_percent_of_their_mean_size": 1.6}, "CCSD(T) against ωB97M-V": {"on_each_member's_sign": {"agree": 2, "disagree": 0}, "on_each_pair's_order": {"agree": 1, "disagree": 0}, "mean_difference": 0.095, "mean_absolute_difference_as_percent_of_the_mean_size": 3.3, "mean_absolute_difference_in_changes_between_members_as_percent_of_their_mean_size": 11.5}}}]}